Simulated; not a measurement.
{"formula": "FeTa2O6", "space_group": "P4_2/mnm", "property": "shifts of the vibrations at Γ with pressure", "method": {"name": "harmonic modes at Γ, from force constants by displacements in r²SCAN+U, in cells with 2% less and more volume, with the shape and atoms relaxed, in the same magnetic order", "program": "The DFT code, with our own scripts for the modes and their slopes", "known_error": "We haven't tested a magnet's slopes against measurement, but in 14 insulators without moments, half of 62 measured slopes, all under 10 cm⁻¹ per GPa, were met within 0.4."}, "notes": ["A Grüneisen parameter is −d ln ν/d ln V, and a slope is that times the frequency over the bulk modulus, both at zero pressure and 0 K.", "Under 50 cm⁻¹ neither a Grüneisen parameter nor a slope counts as a value, since a small error in the forces can change them much.", "In our tests, two codes' Grüneisen parameters differed by up to 0.15 for lines above 170 cm⁻¹, and mostly by up to 0.4 for those from 90 to 150, and none under 90 was compared. For a line near 90 cm⁻¹ that pressure softens fast, they were −5.9 and −4.4.", "Polar modes are taken at their transverse frequencies.", "The magnetic order lowers the symmetry, and so splits some lines. Their means are given.", "The values leave out spin–orbit coupling.", "The remaining notes are on the crystal's structure and ground state.", "In our tests on oxides, the gap in r²SCAN with a U missed measured ones by 0.5 eV on average, and was about as often too wide as too narrow.", "r²SCAN+U can choose the wrong magnetic order, or give one to a crystal that really has none."], "structure": {"cell": {"a": 4.77, "c": 9.204}, "sites": [["Fe", "2a", 0, 0, 0], ["Ta", "4e", 0, 0, 0.3307], ["O", "4f", 0.3116, 0.3116, 0], ["O", "8j", 0.2932, 0.2932, 0.32]], "relaxed_in": "r²SCAN+U (U = 2.5 eV on Fe)", "starting_structure": "a measured one from the Crystallography Open Database"}, "values": {"highest_mode_slope_cm-1_per_GPa": 4.4, "highest_mode_gruneisen_parameter": 1.01, "least_gruneisen_parameter_of_modes_from_50_cm-1": -6.4, "modes": [{"frequency_cm-1": 36, "symmetry": "Eg", "allowed_in": "Raman", "gruneisen_parameter": null, "slope_cm-1_per_GPa": null, "kinetic_energy_and_motion": "Ta 99%"}, {"frequency_cm-1": 116, "symmetry": "B1u", "allowed_in": "neither Raman nor infrared", "gruneisen_parameter": -0.1, "slope_cm-1_per_GPa": -0.1, "kinetic_energy_and_motion": "Ta 74%, Fe 20%"}, {"frequency_cm-1": 125, "symmetry": "Eu", "allowed_in": "infrared", "gruneisen_parameter": 0.4, "slope_cm-1_per_GPa": 0.2, "kinetic_energy_and_motion": "Fe 60%, Ta 32%"}, {"frequency_cm-1": 127, "symmetry": "B1g", "allowed_in": "Raman", "gruneisen_parameter": -6.4, "slope_cm-1_per_GPa": -4.0, "kinetic_energy_and_motion": "O 100%"}, {"frequency_cm-1": 173, "symmetry": "Eg", "allowed_in": "Raman", "gruneisen_parameter": -0.04, "slope_cm-1_per_GPa": 0.0, "kinetic_energy_and_motion": "O 56%, Ta 44%"}, {"frequency_cm-1": 178, "symmetry": "A1u", "allowed_in": "neither Raman nor infrared", "gruneisen_parameter": -2.51, "slope_cm-1_per_GPa": -2.2, "kinetic_energy_and_motion": "O 100%"}, {"frequency_cm-1": 193, "symmetry": "Eu", "allowed_in": "infrared", "gruneisen_parameter": 3.44, "slope_cm-1_per_GPa": 3.2, "kinetic_energy_and_motion": "Fe 88%"}, {"frequency_cm-1": 204, "symmetry": "B2g", "allowed_in": "Raman", "gruneisen_parameter": 1.24, "slope_cm-1_per_GPa": 1.2, "kinetic_energy_and_motion": "Ta 85%"}, {"frequency_cm-1": 213, "symmetry": "Eu", "allowed_in": "infrared", "gruneisen_parameter": 1.18, "slope_cm-1_per_GPa": 1.2, "kinetic_energy_and_motion": "O 73%, Ta 26%"}, {"frequency_cm-1": 216, "symmetry": "Eg", "allowed_in": "Raman", "gruneisen_parameter": 0.91, "slope_cm-1_per_GPa": 1.0, "kinetic_energy_and_motion": "O 50%, Ta 50%"}, {"frequency_cm-1": 224, "symmetry": "A2u", "allowed_in": "infrared", "gruneisen_parameter": 1.6, "slope_cm-1_per_GPa": 1.8, "kinetic_energy_and_motion": "Fe 82%, Ta 17%"}, {"frequency_cm-1": 226, "symmetry": "A2g", "allowed_in": "neither Raman nor infrared", "gruneisen_parameter": -1.01, "slope_cm-1_per_GPa": -1.1, "kinetic_energy_and_motion": "O 100%"}, {"frequency_cm-1": 230, "symmetry": "B1u", "allowed_in": "neither Raman nor infrared", "gruneisen_parameter": 1.35, "slope_cm-1_per_GPa": 1.5, "kinetic_energy_and_motion": "Fe 76%, Ta 19%"}, {"frequency_cm-1": 234, "symmetry": "A1g", "allowed_in": "Raman", "gruneisen_parameter": 0.6, "slope_cm-1_per_GPa": 0.7, "kinetic_energy_and_motion": "Ta 98%"}, {"frequency_cm-1": 244, "symmetry": "Eu", "allowed_in": "infrared", "gruneisen_parameter": 1.75, "slope_cm-1_per_GPa": 2.1, "kinetic_energy_and_motion": "Ta 45%, Fe 39%, O 17%"}, {"frequency_cm-1": 281, "symmetry": "A2u", "allowed_in": "infrared", "gruneisen_parameter": 2.51, "slope_cm-1_per_GPa": 3.4, "kinetic_energy_and_motion": "O 80%; stretches Ta–O and Fe–O"}, {"frequency_cm-1": 302, "symmetry": "Eu", "allowed_in": "infrared", "gruneisen_parameter": 0.06, "slope_cm-1_per_GPa": 0.1, "kinetic_energy_and_motion": "O 100%"}, {"frequency_cm-1": 308, "symmetry": "B1g", "allowed_in": "Raman", "gruneisen_parameter": 0.24, "slope_cm-1_per_GPa": 0.4, "kinetic_energy_and_motion": "O 100%"}, {"frequency_cm-1": 402, "symmetry": "Eg", "allowed_in": "Raman", "gruneisen_parameter": 1.69, "slope_cm-1_per_GPa": 3.3, "kinetic_energy_and_motion": "O 94%; stretches Fe–O"}, {"frequency_cm-1": 407, "symmetry": "B2u", "allowed_in": "neither Raman nor infrared", "gruneisen_parameter": -0.22, "slope_cm-1_per_GPa": -0.4, "kinetic_energy_and_motion": "O 100%"}, {"frequency_cm-1": 411, "symmetry": "B1u", "allowed_in": "neither Raman nor infrared", "gruneisen_parameter": 1.97, "slope_cm-1_per_GPa": 3.9, "kinetic_energy_and_motion": "O 95%; stretches Fe–O"}, {"frequency_cm-1": 423, "symmetry": "Eu", "allowed_in": "infrared", "gruneisen_parameter": 1.6, "slope_cm-1_per_GPa": 3.3, "kinetic_energy_and_motion": "O 92%; stretches Fe–O"}, {"frequency_cm-1": 431, "symmetry": "A2g", "allowed_in": "neither Raman nor infrared", "gruneisen_parameter": 0.05, "slope_cm-1_per_GPa": 0.1, "kinetic_energy_and_motion": "O 100%"}, {"frequency_cm-1": 449, "symmetry": "Eg", "allowed_in": "Raman", "gruneisen_parameter": 1.37, "slope_cm-1_per_GPa": 3.0, "kinetic_energy_and_motion": "O 100%; stretches Ta–O"}, {"frequency_cm-1": 455, "symmetry": "A1g", "allowed_in": "Raman", "gruneisen_parameter": 1.43, "slope_cm-1_per_GPa": 3.2, "kinetic_energy_and_motion": "O 98%; stretches Fe–O"}, {"frequency_cm-1": 489, "symmetry": "Eu", "allowed_in": "infrared", "gruneisen_parameter": 2.08, "slope_cm-1_per_GPa": 5.0, "kinetic_energy_and_motion": "O 93%; stretches Ta–O and Fe–O"}, {"frequency_cm-1": 509, "symmetry": "B2g", "allowed_in": "Raman", "gruneisen_parameter": 1.31, "slope_cm-1_per_GPa": 3.2, "kinetic_energy_and_motion": "O 93%; stretches Fe–O"}, {"frequency_cm-1": 537, "symmetry": "A2u", "allowed_in": "infrared", "gruneisen_parameter": 1.39, "slope_cm-1_per_GPa": 3.6, "kinetic_energy_and_motion": "O 100%; stretches Ta–O"}, {"frequency_cm-1": 573, "symmetry": "Eu", "allowed_in": "infrared", "gruneisen_parameter": 1.67, "slope_cm-1_per_GPa": 4.7, "kinetic_energy_and_motion": "O 99%; stretches Ta–O"}, {"frequency_cm-1": 577, "symmetry": "Eg", "allowed_in": "Raman", "gruneisen_parameter": 1.45, "slope_cm-1_per_GPa": 4.1, "kinetic_energy_and_motion": "O 100%; stretches Ta–O"}, {"frequency_cm-1": 622, "symmetry": "B1u", "allowed_in": "neither Raman nor infrared", "gruneisen_parameter": 2.11, "slope_cm-1_per_GPa": 6.4, "kinetic_energy_and_motion": "O 100%; stretches Ta–O"}, {"frequency_cm-1": 633, "symmetry": "A1g", "allowed_in": "Raman", "gruneisen_parameter": 2.09, "slope_cm-1_per_GPa": 6.5, "kinetic_energy_and_motion": "O 100%; stretches Ta–O"}, {"frequency_cm-1": 664, "symmetry": "B2g", "allowed_in": "Raman", "gruneisen_parameter": 1.07, "slope_cm-1_per_GPa": 3.5, "kinetic_energy_and_motion": "O 94%; stretches Ta–O and Fe–O"}, {"frequency_cm-1": 665, "symmetry": "A1g", "allowed_in": "Raman", "gruneisen_parameter": 1.17, "slope_cm-1_per_GPa": 3.8, "kinetic_energy_and_motion": "O 100%; stretches Fe–O and Ta–O"}, {"frequency_cm-1": 683, "symmetry": "B1u", "allowed_in": "neither Raman nor infrared", "gruneisen_parameter": 0.63, "slope_cm-1_per_GPa": 2.1, "kinetic_energy_and_motion": "O 95%; stretches Ta–O"}, {"frequency_cm-1": 867, "symmetry": "A2u", "allowed_in": "infrared", "gruneisen_parameter": 1.0, "slope_cm-1_per_GPa": 4.2, "kinetic_energy_and_motion": "O 100%; stretches Ta–O"}, {"frequency_cm-1": 890, "symmetry": "B2g", "allowed_in": "Raman", "gruneisen_parameter": 1.01, "slope_cm-1_per_GPa": 4.4, "kinetic_energy_and_motion": "O 99%; stretches Ta–O"}], "bulk_modulus_GPa": 205, "percent_change_of_axes_for_1_percent_of_volume": {"a": 0.38, "c": 0.25}}, "ground_state": {"method": "r²SCAN+U", "program": "dft", "energy_above_hull_meV_per_atom": 0, "magnetic_order": "antiferromagnetic"}, "notes_on_the_results": {"notes": ["A separate calculation of its harmonic spectrum, by frozen waves, found no imaginary mode at its own wavevectors."]}, "run_times": {"this_property": ["r²SCAN+U relaxation in a fixed cell, 6 runs (36 atoms, 90 k-points, spin-polarised): from 55 s (2 steps) to 1.9 min (5 steps) on 16 vCPUs (AMD EPYC), summing to 8.4 min.", "r²SCAN+U finite-difference Γ-point phonons with their ground state, 3 runs (36 atoms, 32 k-points, spin-polarised): 16 to 23 min each on 16 vCPUs, summing to 55 min.", "Together these used 17 vCPU-hours."]}}